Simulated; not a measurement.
{"formula": "Ag5ZnGa6", "space_group": "C2/m", "property": "plasma frequency and Fermi velocity", "method": {"name": "r²SCAN", "program": "The DFT code and BoltzTraP2 26.3.1", "known_error": "In our tests on 28 metals, its plasma frequencies missed the measured ones by 13% in the median and were mostly too high, most of all in the magnets Fe and FeSn, at 1.7 and 2.6 times the measured."}, "notes": ["BoltzTraP2 interpolated the bands from 13478 irreducible k-points. The sums over the Fermi surface are at 300 K, without spin–orbit coupling. The plasma frequency is Drude's, unscreened. All electrons are taken to have one mean free path λ, which isn't calculated. Correlations that make electrons heavier are left out."], "structure": {"cell": {"a": 8.993, "b": 8.861, "c": 5.193, "beta": 101.75}, "sites": [["Ag", "2a", 0, 0, 0], ["Ag", "4g", 0, 0.3326, 0], ["Ag", "4h", 0, 0.1682, 0.5], ["Zn", "2d", 0, 0.5, 0.5], ["Ga", "4i", 0.252, 0, 0.7521], ["Ga", "8j", 0.2473, 0.3365, 0.7458]], "relaxed_in": "r²SCAN", "starting_structure": "a calculated one from the Alexandria database"}, "values": {"plasma_frequency_eV": 8.1, "rms_fermi_velocity_1e5_m_per_s": 11.7, "resistivity_times_mean_free_path_1e-16_ohm_m2": 9.17, "lowest_plasma_frequency_eV": 6.9, "highest_plasma_frequency_eV": 8.74, "resistivity_times_mean_free_path_along_best_axis_1e-16_ohm_m2": 8.07, "resistivity_times_mean_free_path_along_worst_axis_1e-16_ohm_m2": 12.5}, "ground_state": {"method": "r²SCAN", "program": "dft", "energy_above_hull_meV_per_atom": 75, "magnetic_order": "none"}, "notes_on_the_results": {"notes": ["The plasma frequency is 8.74 eV at 4° from c, 8.54 along b and 6.90 at 4° from the normal to the bc plane, with a root mean square of 8.10. On their own k-mesh, these sums have 0.31 states per eV and atom at the Fermi level.", "The resistivity times λ is 8.07 × 10⁻¹⁶ Ω m² at 2° from c, 8.12 along b and 12.5 at 2° from the normal to the bc plane, with a harmonic mean of 9.17."]}, "run_times": {"this_property": ["r²SCAN single point with band energies, 29 runs (12 atoms, 288 k-points): from 13 s (bands at 115 k-points) to 65 s (bands at 320 k-points) on 16 vCPUs, summing to 18 min.", "BoltzTraP2, band interpolation and Boltzmann transport, 4 runs (12 atoms): from 12 s (8 bands, 300 irreducible k-points) to 44 s (8 bands, 2,147 irreducible k-points) on 4 vCPUs (AMD EPYC), summing to 95 s.", "BoltzTraP2, band interpolation and Boltzmann transport, 2 runs (12 atoms, 8 bands): 2.1 min (6,318 irreducible k-points) and 12 min (13,478 irreducible k-points) on 32 vCPUs (AMD EPYC).", "Together these used 12 vCPU-hours."]}}